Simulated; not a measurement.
{"formula": "K3Li2ZnF8", "space_group": "C2/m", "property": "magnetic ground state among collinear orders", "method": {"name": "r²SCAN", "program": "dft", "known_error": "On insulators without a U in our tests, it told rightly whether a magnet has a net moment or is an antiferromagnet in 124 of 135, missed measured ordered moments by 0.4 μB on average, and gave an order to 9 of 22 that really have none. Its competing phases and elements may have used any of our builds. Put on one zero, their energies agreed within 0.13 meV per atom in nine of ten, but about one magnetic run in fifty ended in another state."}, "notes": ["The moments are spins alone, and a site's is that within a sphere whose radius is about 0.4 of its atom's shortest bond.", "A label such as F2 counts that element's sites, in the structure's order.", "Where the moments lie on non-metals, the gap in r²SCAN can be far narrower than a hybrid functional's."], "caution": "Some of these results are doubtful; see the notes after them.", "values": {"magnetic_order": "antiferromagnetic", "kind_of_order_is_decided_in_this_method": false, "net_moment_μB_per_formula_unit": 0.0, "site_moments_μB": {"F2": [0.46, -0.46]}, "list_of_orders": [{"order": "parallel spins (0.2 μB on Zn and 0.2 μB on F)", "energy_meV_per_magnetic_atom": 0}, {"order": "spins opposed in 1/3 of the F–F pairs at 3.24 Å and 2/3 of the F–Zn pairs at 4.84 Å (0.2 μB on Zn and 0.2 μB on F)", "energy_meV_per_magnetic_atom": 10.3}, {"order": "spins opposed in 1/3 of the F–F pairs at 3.24 Å and 1/6 of the F–Zn pairs at 4.84 Å (0.2 μB on Zn and 0.2 μB on F)", "energy_meV_per_magnetic_atom": 10.9}, {"order": "spins opposed in all of the F–F pairs at 3.24 Å and all of the F–Zn pairs at 4.84 Å (0.2 μB on Zn and 0.1 μB on F)", "energy_meV_per_magnetic_atom": 16.2}]}, "structure": {"cell": {"a": 9.807, "b": 5.692, "c": 7.202, "beta": 94.1}, "sites": [["K", "2a", 0, 0, 0], ["K", "4i", 0.3313, 0, 0.3545], ["Li", "4i", 0.3441, 0, 0.762], ["Zn", "2c", 0, 0, 0.5], ["F", "4i", 0.1616, 0, 0.7007], ["F", "4i", 0.4011, 0, 0.0139], ["F", "8j", 0.0879, 0.2428, 0.3439]], "relaxed_in": "r²SCAN", "starting_structure": "a calculated one from the Alexandria database"}, "ground_state": {"method": "r²SCAN", "program": "dft", "energy_above_hull_meV_per_atom": 43}, "notes_on_the_results": {"notes": ["By their coarse meshes of k-points, the list's energies can be several meV off.", "The crystal's relaxation began in space group P-3m1 with 14 atoms in the primitive cell, and didn't keep that symmetry.", "The magnetic order is undecided, since a start with parallel spins from this structure ends lower. The values are for the lowest order that the search found. Spins are parallel out to 4.09 Å, and opposed in all of the F2–F2 pairs at 4.12 Å and in none at 5.65 Å.", "This is the lowest state, but for one that is told of below, found from nine collinear starts. The list's distances and energies, per magnetic atom, are from rougher runs with fewer k-points, on the structure relaxed from parallel spins. The order that ends lowest has 1/3 of F–F at 3.24 Å opposed. With the two compared states relaxed and with the full k-points, this state lies 104 meV per magnetic atom below parallel spins. The list leaves out further states, from +15.1 up. The atoms that count as magnetic here are 1/4 of the F.", "This order ends lower than any in the list, after a relaxation that strains the crystal by up to 4.4% and shifts atoms by up to 0.67 Å.", "A start with parallel spins that is relaxed from this order's structure ends 0.1 meV per magnetic atom below it, whether or not its spins stayed parallel, which leaves the order in doubt. So the larger difference holds a change of structure, and isn't only a coupling of the spins.", "The starting structure's symmetry leaves electrons in a partly filled degenerate level, which this order's lower symmetry splits. Parallel spins weren't found with it split alike, so the difference between the two isn't a coupling of spins alone."]}}